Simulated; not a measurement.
{"formula": "Y2Th", "space_group": "R-3m", "property": "electric field gradients and quadrupole couplings", "method": {"name": "r²SCAN", "program": "dft", "known_error": "In our tests on 74 crystals, 83 quadrupole couplings of various elements lay typically 10% from the measured ones, and within 25% four times in five, though small ones can be far off."}, "notes": ["The gradients are for atoms at rest. Vzz is the tensor's principal value of largest size. A coupling is the size of eQVzz/h, for the isotope's tabulated quadrupole moment Q (Stone, IAEA, INDC(NDS)-0833, 2021).", "Spin–orbit coupling is left out, which can move the gradients at and beside Th. In our tests it moved some heavy elements' by next to nothing, and Bi's in Bi₂Se₃ by over half.", "We haven't compared a gradient at Th with measurement, so the known error doesn't cover it."], "caution": "Some of these results are doubtful; see the notes after them.", "structure": {"cell": {"a": 3.62, "c": 25.75}, "sites": [["Y", "6c", 0, 0, 0.2243], ["Th", "3a", 0, 0, 0]], "relaxed_in": "r²SCAN", "starting_structure": "a calculated one, made by putting other elements into a structure from the Materials Project or the Crystallography Open Database and relaxing it with the learned potential PET-OMat"}, "values": {"sites": {"Y": {"Vzz_1e21_V_per_m2": 1.98, "asymmetry": 0.0}, "Th": {"Vzz_1e21_V_per_m2": 11.0, "asymmetry": 0.0, "Vzz_axis": "along c", "isotope": "229Th", "quadrupole_coupling_size_MHz": 827, "highest_NQR_line_MHz": 248}}}, "ground_state": {"method": "r²SCAN", "program": "dft", "energy_above_hull_meV_per_atom": 8, "magnetic_order": "none"}, "notes_on_the_results": {"notes": ["At Y, a coarser mesh of k-points may change the gradient by up to a quarter, or by 0.04 × 10²¹ V/m² where it is small."]}, "run_times": {"this_property": ["r²SCAN single point with electric field gradients (3 atoms, 12,250 k-points): 17 s on 16 vCPUs (Intel Xeon).", "r²SCAN single point with electric field gradients (3 atoms, 5,488 k-points): 28 s on 4 vCPUs (Intel Xeon).", "Together these used 6.4 vCPU-minutes."]}}